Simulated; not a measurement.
{"formula": "Sr5Sn4", "space_group": "C2/m", "property": "electric field gradients and quadrupole couplings", "method": {"name": "r²SCAN", "program": "dft", "known_error": "In our tests on 74 crystals, 83 quadrupole couplings of various elements lay typically 10% from the measured ones, and within 25% four times in five, though small ones can be far off."}, "notes": ["The gradients are for atoms at rest. Vzz is the tensor's principal value of largest size. A coupling is the size of eQVzz/h, for the isotope's tabulated quadrupole moment Q (Stone, IAEA, INDC(NDS)-0833, 2021). A site's number counts its element's sites in the structure's order.", "Spin–orbit coupling is left out, which can move the gradients at and beside Sn. In our tests it moved some heavy elements' by next to nothing, and Bi's in Bi₂Se₃ by over half."], "caution": "Some of these results are doubtful; see the notes after them.", "values": {"sites": {"Sr1": {"Vzz_1e21_V_per_m2": 14.1, "asymmetry": 0.21, "Vzz_axis": "at 89° to its shortest bond (to Sn)", "isotope": "87Sr", "quadrupole_coupling_size_MHz": 104, "highest_NQR_line_MHz": 17.2}, "Sr2": {"Vzz_1e21_V_per_m2": -1.18, "asymmetry": 0.57, "Vzz_axis": "along c", "isotope": "87Sr", "quadrupole_coupling_size_MHz": 8.71, "highest_NQR_line_MHz": 1.41}, "Sr3": {"Vzz_1e21_V_per_m2": 1.67, "asymmetry": 0.68, "Vzz_axis": "along b", "isotope": "87Sr", "quadrupole_coupling_size_MHz": 12.3, "highest_NQR_line_MHz": 1.97}, "Sn1": {"Vzz_1e21_V_per_m2": -19.4, "asymmetry": 0.62}, "Sn2": {"Vzz_1e21_V_per_m2": 16.5, "asymmetry": 0.68}}}, "structure": {"cell": {"a": 11.964, "b": 5.159, "c": 11.306, "beta": 111.88}, "sites": [["Sr", "2a", 0, 0, 0], ["Sr", "4i", 0.096, 0, 0.3935], ["Sr", "4i", 0.2429, 0, 0.8251], ["Sn", "4i", 0.3822, 0, 0.3893], ["Sn", "4i", 0.4505, 0, 0.1637]], "relaxed_in": "r²SCAN", "starting_structure": "a calculated one from the Alexandria database"}, "ground_state": {"method": "r²SCAN", "program": "dft", "energy_above_hull_meV_per_atom": 24, "magnetic_order": "none"}, "notes_on_the_results": {"notes": ["At Sn1 and Sn2, a coarser mesh of k-points may change the gradient by up to a quarter, or by 0.04 × 10²¹ V/m² where it is small."]}, "run_times": {"this_property": ["r²SCAN single point with electric field gradients, 2 runs (9 atoms): 18 s (675 k-points) and 33 s (1,512 k-points) on 16 vCPUs (AMD EPYC)."]}}